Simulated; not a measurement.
{"formula": "CaCoN", "space_group": "P4_2/mmc", "property": "magnetic ordering temperature, exchange couplings and magnons", "method": {"name": "r²SCAN linear response, with a classical Monte Carlo", "program": "The DFT code and UppASD 6.0.2", "known_error": "On insulators it came within a fifth of the measured ordering temperature for 10 of 16 in our first test, but within a quarter for only 3 of 11 in a second, where it gave 0.5 to 5 times the measured one."}, "notes": ["The spins are turned slightly, with all the electrons free to relax, and the energy is mapped on E = −Σ J e·e over pairs of unit vectors, so a positive J favours parallel spins.", "The response is on a k-mesh of 245 points, with 132 empty bands and a smearing of 0.05 eV.", "The Curie–Weiss temperature is much rougher than an ordering temperature, and can have the wrong sign where couplings compete.", "A coupling's neighbours are the number of such pairs that an atom of its first site has, on average.", "With the same couplings, quantum spins S would have mean-field and Curie–Weiss temperatures (S + 1)/S times as large as these classical ones.", "The remaining notes are on the crystal's structure and ground state.", "r²SCAN can choose the wrong magnetic order, or give one to a crystal that really has none."], "caution": "Some of these results are doubtful; see the notes after them.", "values": {"neel_temperature_K": 627, "mean_field_temperature_K": 1310, "curie_weiss_temperature_K": -733, "model_keeps_the_order": true, "magnon_bandwidth_meV": 523, "fastest_magnon_speed_km_per_s": 180, "slowest_magnon_speed_km_per_s": 42, "mean_spins_with_what_they_induce_μB": {"Co": 1.37}, "chief_couplings": [{"pair": "Co–Co", "distance_Å": 3.54, "neighbours": 2, "spins": "opposed", "J_meV": -1.3}, {"pair": "Co–Co", "distance_Å": 3.55, "neighbours": 2, "spins": "opposed", "J_meV": -137.8}, {"pair": "Co–Co", "distance_Å": 3.55, "neighbours": 2, "spins": "opposed", "J_meV": 2.4}, {"pair": "Co–Co", "distance_Å": 5.02, "neighbours": 4, "spins": "parallel", "J_meV": 6.7}, {"pair": "Co–Co", "distance_Å": 5.02, "neighbours": 8, "spins": "parallel", "J_meV": 3.6}, {"pair": "Co–Co", "distance_Å": 7.11, "neighbours": 2, "spins": "parallel", "J_meV": 9.4}, {"pair": "Co–Co", "distance_Å": 7.11, "neighbours": 2, "spins": "parallel", "J_meV": 0.3}]}, "structure": {"cell": {"a": 3.553, "c": 7.074}, "sites": [["Ca", "2e", 0, 0, 0.25], ["Co", "2b", 0.5, 0.5, 0], ["N", "2c", 0, 0.5, 0]], "relaxed_in": "r²SCAN", "starting_structure": "a calculated one, made by putting other elements into a structure from the Materials Project or the Crystallography Open Database and relaxing it with the learned potential PET-OMat"}, "ground_state": {"method": "r²SCAN", "program": "dft", "energy_above_hull_meV_per_atom": 0, "magnetic_order": "antiferromagnetic"}, "notes_on_the_results": {"notes": ["In this calculation it is an insulator. That is judged on a k-mesh, between whose points so narrow a gap may close.", "All of one atom's couplings add up to: Co +338 meV. In such a sum each counts as positive where it favours this order. The model fades them out between 7 and 14 Å, and each sum is of the faded ones, though the chief couplings are given whole. In the model, parallel spins lie 264 meV per spin above this order, with the structure held.", "In the model this order is stable against every small turn, so no spiral, canting or other order lies lower.", "The magnons are from linear spin-wave theory without anisotropy. The highest magnons lie above this calculation's gap of about 0.19 eV, though the theory assumes that they lie far below the electrons' own excitations. So their bandwidth may be far too high.", "The remaining notes are on the crystal's structure and ground state.", "Calculated moments can open a gap as narrow as this crystal's in one that is really a metal, as r²SCAN's do in TaSe₂, though a real gap may also be wider."]}, "run_times": {"this_property": ["r²SCAN single point (12 atoms, 96 k-points, spin-polarised, light settings): 12 s on 4 vCPUs (AMD EPYC).", "r²SCAN single point with exchange couplings (12 atoms, 245 k-points, spin-polarised): 4.0 min on 16 vCPUs (AMD EPYC).", "UppASD, classical Heisenberg Monte Carlo temperature scan with the model's ground state and spin waves (4 spins and 500 couplings per cell, supercells of some thousands of spins): 65 s on 16 vCPUs (AMD EPYC).", "Together these used 83 vCPU-minutes."]}}